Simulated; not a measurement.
{"formula": "Cd3BeTe4", "space_group": "I-42m", "property": "point defect", "of": {"defect": "In on Cd's site", "site": ["Cd", "4d", 0, 0.5, 0.25]}, "method": {"name": "r²SCAN+rVV10 supercell at one k-point, searched from several starting structures in PBEsol, corrected for its size, and set against HSE06's band edges", "program": "VASP 6.6.1, with our DFT code for the band edges and the permittivity, and pydefect 0.10.1 for the correction"}, "notes": ["Charges from +1 to −3 were calculated, in a supercell of 48 atoms whose images lie 11.8 Å apart. There, at one mean-value k-point, away from Γ, VASP relaxed 19 defect structures with PBEsol, and then, with r²SCAN+rVV10, the best at each charge that the defect held. A relaxation stops, often at its first step in the second functional, once it is predicted to gain under 4 meV more in the first or 8 meV in the second, and that gain is counted. One that runs out of steps may have up to 50 meV left. The size correction (after Kumagai and Oba) uses a static permittivity of 10.1 to 10.4 by axis. Of two sites it is on the one that is lowest at a charge of +1, by 0.08 eV in PBEsol. Its other charges were started only there, and on another site its levels may differ.", "Only the nearest neighbours are listed, so longer bonds may be left out.", "The remaining notes are on the crystal's structure and ground state.", "The gap in r²SCAN+rVV10 is typically 20 to 30% too narrow, by our tests.", "With spin–orbit coupling a gap in r²SCAN+rVV10 is usually too narrow, so it needn't be nearer the real one than the gap without."], "caution": "Some of these results are doubtful; see the notes after them.", "structure": {"cell": {"a": 6.305, "c": 12.496}, "sites": [["Cd", "2a", 0, 0, 0], ["Cd", "4d", 0, 0.5, 0.25], ["Be", "2b", 0, 0, 0.5], ["Te", "8i", 0.2248, 0.2248, 0.3857]], "relaxed_in": "r²SCAN+rVV10", "starting_structure": "a calculated one from the Alexandria database"}, "values": {"host_band_gap_eV": 2.07, "stable_charges": null, "transition_levels": [{"charges": "+1/0", "above_valence_band_eV": null, "below_conduction_band_eV": null}, {"charges": "0/-1", "above_valence_band_eV": null, "below_conduction_band_eV": null}], "formation_energy_with_fermi_level_at_valence_band_top_eV": {"+1": -0.77, "0": null, "-1": 2.84, "-2": 5.62, "-3": 7.88}, "formation_energy_with_fermi_level_in_mid_gap_eV": null, "growth_for_these_energies": {"favours_the_defect": "most", "chemical_potentials_from_elements_at_0_K_eV": {"In": -0.01, "Cd": -0.16}, "in_equilibrium_with": ["the phases into which the crystal would decompose, in its place", "solid CdTe from the Materials Project", "solid InTe (structure by analogy)"]}, "unpaired_electrons": {"+1": 0, "0": 1, "-1": 0}}, "ground_state": {"method": "r²SCAN+rVV10", "program": "our DFT code", "energy_above_hull_meV_per_atom": 15, "magnetic_order": "none"}, "notes_on_the_results": {"notes": ["Aligned by the mean electrostatic potential, HSE06's valence-band top lies 0.23 eV below r²SCAN+rVV10's, and its conduction-band bottom 0.16 eV above r²SCAN+rVV10's, whose gap is 1.67 eV with the supercell's settings. These values leave out spin–orbit coupling, which narrows the ground state's gap by 0.27 eV. Unless it is said below, a deep level stays put while those edges move, so its depth changes by that edge's shift.", "At a charge of +1, it has 4 Te at 2.79 Å, where Cd had 4 Te at 2.81 Å. At a charge of −1, it has 3 Te at 2.93 to 2.99 Å, 2 Cd at 3.05 to 3.18 Å and 1 Be at 3.39 Å, where Cd had 4 Te at 2.81 Å (of which 1 Te is now 4.22 Å away), and lies 1.8 Å off the site. At a charge of 0 the defect has the localised electron. 35% of its orbital is on one In, with 49% in all on four Te nearby. The In's 4 bonds to Te, of 2.79 Å, lengthen by between 0.13 and 0.16 Å.", "These energies put the crystal 15 meV per atom above its competing phases of other formulas, which is within the functional's error, so it is taken as level with them, which narrows the chemical potentials' range or fixes them.", "The following capture's numbers are only for information, and aren't settled, since the energy of one of its two charges isn't. At a charge of 0 the defect can capture a hole from the valence-band top, which frees 1.74 eV. The atoms then move, by 4.4 amu^½ Å in mass-weighted distance, and give 0.34 eV to phonons, so the emission peaks at 1.40 eV. Of that relaxation, 0.06 eV is the correction for the cell's size, mostly for the ions' polarisation beyond it. The motion and its forces are only those within the cell. By the forces that set off that motion, the phonons' mean energy is 20 meV, and so the Huang–Rhys factor is 17. That makes the band 0.19 eV wide at half its height in the cold, and 0.32 eV at 300 K. The two states' parabolas cross 1.4 eV up, which is the classical barrier to capture without light. Any error in HSE06's gap passes into these energies.", "At a charge of 0 the electron is loosely trapped. In our tests such ones came out up to 1.1 eV deeper than in HSE06, so that charge's energy and levels aren't settled. That charge may be the lowest in mid-gap, so the energy there isn't settled.", "These numbers aren't settled, and are only for information. The charges that came out stable are +1, 0 and −1. With the Fermi level at the valence-band top, the formation energy came out at 0.97 eV at a charge of 0. A localised carrier's energy is from an orbital of the distorted cell without it, and moves with its band edge from r²SCAN to HSE06. Counted from the valence-band top, the runs put the level (+1/0) at 1.74 eV and the level (0/−1) at 1.87 eV. In mid-gap the formation energy came out at 0.26 eV.", "With the Fermi level less than 0.77 eV above the valence-band top its energy is below zero, so it would form until it had pushed the Fermi level back."], "on_the_method": {"known_error": "Twenty donors' levels were 0.15 eV from measured ones on average, but the seven deeper than 0.1 eV were 0.4 off and the worst 1.4; formation energies were 0.5 eV off for Schottky and Frenkel pairs, nearly all in halides, and a like calculation of neutral oxygen vacancies was 0.8 eV off."}}, "run_times": {"this_property": ["Our DFT code, r²SCAN single point, 2 runs (8 atoms): 8 s (36 k-points) and 11 s (147 k-points) on 4 vCPUs (AMD EPYC).", "Our DFT code, r²SCAN single point with band energies, 2 runs (8 atoms, 36 k-points): 7 s (bands at 3 k-points) and 16 s (bands at 39 k-points) on 4 vCPUs (AMD EPYC).", "Our DFT code, HSE06 single point with band energies (8 atoms, 75 k-points, bands at 2 k-points): 69 s on 16 vCPUs (AMD EPYC).", "Our DFT code, r²SCAN single point with band energies (8 atoms, 75 k-points, bands at 4 k-points): 9 s on 4 vCPUs (AMD EPYC).", "Our DFT code, r²SCAN DFPT Γ-point phonons, permittivity and Born charges with their ground state (8 atoms, 75 k-points, 6×6×6 k-mesh for the density and further k-points of its own for the field's response): 51 s on 16 vCPUs (AMD EPYC).", "pydefect, finite-size charge corrections, 26 runs: 2 to 3 s each on 4 vCPUs (AMD EPYC), summing to 56 s.", "Its runs, timed or not, include those on the perfect crystal, and any on an element, but not those behind its hull of competing phases."]}}